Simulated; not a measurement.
{"formula": "CdZnAsI", "space_group": "R3m", "property": "Bader charges", "method": {"name": "r²SCAN+rVV10, with Bader's analysis of the density", "program": "our DFT code", "known_error": "In our tests on over 100 crystals, our DFT code's and VASP's mean charges of an element differed by 0.01 e in the median, and by about 0.3 e at most, in perchlorates, where our DFT code's match a calculation with all the electrons."}, "notes": ["A Bader charge is not an oxidation state: in a salt it's usually smaller, and in an alloy it also counts how the atoms share the space.", "Our own script averages the atoms' charges, and gives any maximum of the density on a bond between two like atoms of a non-metal or metalloid to those atoms.", "The values leave out spin–orbit coupling."], "caution": "The crystal's structure or ground state is in some doubt; see the notes after the results.", "structure": {"cell": {"a": 4.199, "c": 22.648}, "sites": [["Cd", "3a", 0, 0, 0], ["Zn", "3a", 0, 0, 0.2205], ["As", "3a", 0, 0, 0.8878], ["I", "3a", 0, 0, 0.4074]], "relaxed_in": "r²SCAN+rVV10", "starting_structure": "a calculated one from the Alexandria database"}, "values": {"mean_charges_e": {"Cd": 0.6, "Zn": 0.55, "As": -0.71, "I": -0.44}, "mean_basin_volumes_Å3": {"Cd": 23.7, "Zn": 18.5, "As": 30.7, "I": 42.3}}, "ground_state": {"method": "r²SCAN+rVV10", "program": "our DFT code", "energy_above_hull_meV_per_atom": 49, "magnetic_order": "none"}, "notes_on_the_results": {"notes": ["The remaining notes are on the crystal's structure and ground state.", "The crystal's relaxation moved far from the starting structure.", "The crystal's relaxation began in space group Cm with 4 atoms in the primitive cell, and ended within 0.03 Å of the higher symmetry of space group R3m.", "At its size, the gap in r²SCAN+rVV10 is typically 20 to 40% too narrow, by our tests, and can be under half the real one."]}, "run_times": {"this_property": ["Our DFT code, r²SCAN+rVV10 single point with Bader charges (4 atoms, 324 k-points): 24 s on 4 vCPUs (Intel Xeon)."]}}